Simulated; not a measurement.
{"title": "CH₃F breaking its C–F bond, on bare α-Al₂O₃(0001)", "sort": "an etchant's dissociation", "process": "chemical etching, by neutral molecules or atoms in a vacuum, with no ions, light or solvent", "equation": "the surface + CH₃F(g) → CH₃ (on 1 O) + F (on 1 Al)", "notation": "A star marks an atom that is bound to the rest of the solid, a dot a dangling bond, and (g) one molecule or atom in the gas.", "surface": "bare α-Al₂O₃(0001).", "molecules": ["CH₃F, fluoromethane"], "series": [{"series": "A molecule breaks one of its bonds on a bare surface (the surface: bare α-Al₂O₃(0001))", "what_changes": "the etchant", "here": "CH₃F"}, {"series": "A molecule breaks one of its bonds on a bare surface (the etchant: CH₃F)", "what_changes": "the surface and its site", "here": "bare α-Al₂O₃(0001)"}], "method": {"slab": "The slab was cut from the bulk crystal, with 4 Al–O₃–Al layers, of which the lowest is held. Its back is bare and relaxed. For this record DFT relaxed all but the 35 held atoms of the slab's 140 (Al₅₆O₈₄), in a periodic cell of 12.58 by 12.58 Å at 120° (1.37 nm²) that is 22.5 Å high.", "dft": "Plane-wave PAW DFT, with a cutoff of 570 eV (around which the plane waves fade out), the Γ point alone, Gaussian smearing of 0.01 eV and a dipole correction. Each gas is one molecule in a box, at the same cutoff. Structures were converged on r²SCAN+rVV10's own forces, to 0.03 eV/Å unless a doubt says otherwise, by our optimiser, in which a learned potential only chooses the next point. Each energy is then a single point with a search for lower electronic states, magnetic ones included. The values in HSE06-D3(BJ), rev-vdW-DF2, RPBE and ωB97M-V are such single points on r²SCAN+rVV10's structures, and not those methods' own minima or saddles. RPBE has no dispersion term, so can put a state that dispersion binds, as it does a large adsorbed molecule, far too high.", "search": "Paths were searched with the potential PET-MAD (PET-MAD-S 1.6, learned from r²SCAN without spin), with D3(BJ) added. From 2 choices of reacting atoms it relaxed 96 poses with the bonds half made, tried to climb from 4 of them to saddles, and drove the bonds from 10 other starts, and found 12 paths, repeats included. 6 of the lowest paths were then tried in DFT. The record gives one that runs downhill from the gas if there is one, and otherwise the lowest, preferring those without side reactions. Each saddle has a negative curvature in DFT, and was followed down on both sides. A lower path, or another reaction altogether, may exist. Any barrier between the gas and the path's start wasn't searched for in DFT. Beside those counts, a second search from 22 new starts, with another learned potential, offered DFT two further paths. The lowest product was sought from poses of the whole gas, and then by 613 relaxations in another learned potential, with the fragments set down at random sites or as in like cases' products. DFT relaxed 3 of the forms that those searches gave. The times that are listed leave out those searches' runs on the potentials.", "zero_point_terms": "They are harmonic, from the vibrations of 13 atoms at and around the reacting bonds, with all the others held.", "warnings": "The optimiser's points go through the program's interface for dynamics, which can warn of a trajectory's energy whenever the search jumps to an unrelated structure. A real change of electronic state at a given structure shows against its single point, and is then listed as a doubt."}, "known_errors": ["This sort of step hasn't been checked against measurements. Where 17 saddles from the same search were set against experiments, mostly for small molecules on silicon and metals, r²SCAN+rVV10's energy from the gas was off by 0.38 eV on average (70% of their mean size), and too low in 16.", "In a random 44 steps with a whole barrier, a harder search from another seed moved that by a mean 0.04 eV (3%), and lowered no highest saddle by over 0.05 eV, but in two it found only a barrier 0.3 or 0.5 eV (5 or 48%) higher. Of eight with a partial or stray path, it lowered one by 1.05 eV (75% of those barriers' mean). Of 11 with no barrier, it gave a saddle in one. ", "Energies are electronic ones, extrapolated to no smearing, with no zero-point, thermal or entropy terms and no spin–orbit coupling. They hold for this slab and coverage, and the slab's size wasn't varied for this case.", "The usual search tries only some starts, at nearby pairs of sites, so for a dissociation it can miss a much easier route, such as an attack from another side or by a farther atom."], "reacting_bonds": {"mechanism_searched": "One C–F bond parts. The halves were drawn towards open atoms of the surface, but are free to end anywhere, or to part further.", "site_and_mechanism": "with F drawn to Al and C to O", "bonds_to_break": ["F145–C141"], "pairs_that_the_search_drew_together": ["Al134–F145", "O118–C141"]}, "outcome": "One saddle was found on the path. The lowest product found with no other bond of the gas parted is another form of CH₃ (on 1 O) + F (on 1 Al).", "values": [{"quantity": "barrier", "definition": "The energy of the saddle less that of the path's start.", "eV": {"r²SCAN+rVV10": 1.19, "HSE06-D3(BJ)": 1.34, "rev-vdW-DF2": 1.09, "RPBE": 1.21, "ωB97M-V": 1.37}, "agreement": "The slab's 4 methods with dispersion span 0.28 eV, or 24% of r²SCAN+rVV10's value.", "zero_point_term_to_add_eV": {"r²SCAN+rVV10": -0.09}}, {"quantity": "saddle's energy from the gas", "definition": "The energy of the saddle less that of the reactants apart. It's negative where the saddle lies below the gas's level.", "eV": {"r²SCAN+rVV10": 0.12, "HSE06-D3(BJ)": 0.35, "rev-vdW-DF2": 0.19, "RPBE": 0.76, "ωB97M-V": 0.33}, "agreement": "The slab's 4 methods with dispersion agree on the sign, and span 0.23 eV, or 192% of r²SCAN+rVV10's value. RPBE, without dispersion, has the same sign as r²SCAN+rVV10.", "zero_point_term_to_add_eV": {"r²SCAN+rVV10": -0.02}}, {"quantity": "reverse barrier", "definition": "The energy of the saddle less that of the path's end.", "eV": {"r²SCAN+rVV10": 2.05, "HSE06-D3(BJ)": 2.23, "rev-vdW-DF2": 1.95, "RPBE": 1.98, "ωB97M-V": 2.22}, "agreement": "The slab's 4 methods with dispersion span 0.28 eV, or 14% of r²SCAN+rVV10's value.", "zero_point_term_to_add_eV": {"r²SCAN+rVV10": -0.1}}, {"quantity": "adsorption energy", "definition": "The energy of the path's start less that of the reactants apart. It's negative where the gas binds, before it reacts. Only places near the reacting sites were searched.", "eV": {"r²SCAN+rVV10": -1.06, "HSE06-D3(BJ)": -0.99, "rev-vdW-DF2": -0.9, "RPBE": -0.45, "ωB97M-V": -1.04}, "agreement": "The slab's 4 methods with dispersion agree on the sign, and span 0.16 eV, or 15% of r²SCAN+rVV10's value. RPBE, without dispersion, has the same sign as r²SCAN+rVV10.", "zero_point_term_to_add_eV": {"r²SCAN+rVV10": 0.07}}, {"quantity": "reaction energy", "definition": "The energy of the path's end less that of the reactants apart. It's negative where the step releases energy. The product is the minimum in which this path ends, and may not be the lowest.", "eV": {"r²SCAN+rVV10": -1.93, "HSE06-D3(BJ)": -1.88, "rev-vdW-DF2": -1.76, "RPBE": -1.22, "ωB97M-V": -1.89}, "agreement": "The slab's 4 methods with dispersion agree on the sign, and span 0.17 eV, or 9% of r²SCAN+rVV10's value. RPBE, without dispersion, has the same sign as r²SCAN+rVV10.", "zero_point_term_to_add_eV": {"r²SCAN+rVV10": 0.08}}, {"quantity": "reaction energy to the lowest product found", "definition": "The energy of the same bond's splitting, to the lowest product of a separate search over sites and conformers, which a learned potential proposed and DFT relaxed. No path to that product was calculated. This case's series take this value. In it C141 is bonded to H142, H143, H144 and O118; F145 is bonded to Al134. The lowest product also has O83–Al139 and O98–Al139 formed, which its energy includes.", "eV": {"r²SCAN+rVV10": -2.35, "HSE06-D3(BJ)": -2.31, "rev-vdW-DF2": -2.15, "RPBE": -1.56, "ωB97M-V": -2.3}, "agreement": "The slab's 4 methods with dispersion agree on the sign, and span 0.20 eV, or 9% of r²SCAN+rVV10's value. RPBE, without dispersion, has the same sign as r²SCAN+rVV10."}], "rate_constants": {"about": "log₁₀ of rates in s⁻¹ over one saddle at one site, by harmonic transition-state theory. Each takes its method's energies, and r²SCAN+rVV10's quantum vibrations of the atoms that the zero-point terms cover, with those under 50 cm⁻¹ raised to that. The spread is that of the methods with dispersion. It isn't the whole error, since tunnelling, other paths, anharmonic motion and the other atoms' entropy are left out. None is given where a barrier is too low for the theory, or from a molecule that the method binds by under 3kT. They haven't been checked against measurements, and aren't rates of growth or etching.", "tables": [{"of": "From the gas over the saddle. It's for a free site and an ideal gas at 1 Torr, and holds while adsorbed molecules mostly desorb again. None is given where they would mostly fill the site.", "rates": [{"celsius": 250, "log10_per_second": {"r²SCAN+rVV10": 0.6, "HSE06-D3(BJ)": -1.6, "rev-vdW-DF2": 0.0, "RPBE": -5.5, "ωB97M-V": -1.4}, "spread_in_decades": 2.2}, {"celsius": 600, "log10_per_second": {"r²SCAN+rVV10": 1.4, "HSE06-D3(BJ)": 0.1, "rev-vdW-DF2": 1.0, "RPBE": -2.3, "ωB97M-V": 0.2}, "spread_in_decades": 1.3}]}, {"of": "From the path's start over the saddle. The molecule can desorb instead, so this doesn't rank gases by how readily they react.", "rates": [{"celsius": 25, "log10_per_second": {"r²SCAN+rVV10": -6.2, "HSE06-D3(BJ)": -8.9, "rev-vdW-DF2": -4.7, "RPBE": -6.6, "ωB97M-V": -9.4}, "spread_in_decades": 4.7}, {"celsius": 250, "log10_per_second": {"r²SCAN+rVV10": 1.9, "HSE06-D3(BJ)": 0.4, "rev-vdW-DF2": 2.8, "RPBE": 1.7, "ωB97M-V": 0.1}, "spread_in_decades": 2.7}, {"celsius": 600, "log10_per_second": {"r²SCAN+rVV10": 6.3, "HSE06-D3(BJ)": 5.4, "rev-vdW-DF2": 6.9, "RPBE": 6.2, "ωB97M-V": 5.2}, "spread_in_decades": 1.7}]}, {"of": "Backwards from the path's end over the saddle.", "rates": [{"celsius": 25, "log10_per_second": {"r²SCAN+rVV10": -20.2, "HSE06-D3(BJ)": -23.2, "rev-vdW-DF2": -18.5, "RPBE": -18.9, "ωB97M-V": -23.0}, "spread_in_decades": 4.7}, {"celsius": 250, "log10_per_second": {"r²SCAN+rVV10": -5.8, "HSE06-D3(BJ)": -7.5, "rev-vdW-DF2": -4.8, "RPBE": -5.1, "ωB97M-V": -7.4}, "spread_in_decades": 2.7}, {"celsius": 600, "log10_per_second": {"r²SCAN+rVV10": 1.9, "HSE06-D3(BJ)": 0.9, "rev-vdW-DF2": 2.5, "RPBE": 2.4, "ωB97M-V": 1.0}, "spread_in_decades": 1.6}]}]}, "states": {"about": "All of these are r²SCAN+rVV10's, unless a key names another method. An atom's number is its place in the cell, and a bonded neighbour is any atom within about 1.3 times the sum of the covalent radii, which at a saddle can be a mere contact. Energies count from the surface before the step, with any arriving gas far away. An imaginary wavenumber is from DFT's curvature along a direction that the optimiser's model gave, so its size is a lower limit. Stiff vibrations are the harmonic ones above 1300 cm⁻¹, of the atoms around the reacting bonds alone. A slab's gap and edges are those of the whole thin slab at its k-points, surface states and underside included, so they aren't the material's own. Where a molecule has no bound empty level, its LUMO is a state of its box. The dipole is the whole cell's, and is positive where its positive end is on top.", "in_order": [{"state": "the surface before the step", "is": "a minimum", "bonded_neighbours_Å": {"O118": "Al139 1.69, Al107 1.80, Al104 1.89", "Al134": "O113 1.69, O121 1.69, O132 1.69"}, "bader_charges_e": {"O118": -1.71, "Al134": 2.55}, "gap_eV": {"r²SCAN+rVV10": 5.37, "HSE06-D3(BJ)": 6.18}, "band_edges_from_the_vacuum_eV": {"r²SCAN+rVV10": {"highest_filled": -6.65, "lowest_empty": -1.28}, "HSE06-D3(BJ)": {"highest_filled": -7.37, "lowest_empty": -1.19}}, "dipole_e_Å": 0.01}, {"state": "the arriving gas", "is": "a molecule of CH₃F", "lengths_Å": {"F145–C141": 1.39}, "stiff_vibrations_per_cm": [1481, 1491, 1491, 3025, 3110, 3112], "bonded_neighbours_Å": {"C141": "H143 1.09, H144 1.09, H142 1.09, F145 1.39", "F145": "C141 1.39"}, "bader_charges_e": {"C141": 0.62, "F145": -0.67}, "homo_lumo_gap_eV": {"r²SCAN+rVV10": 8.36, "HSE06-D3(BJ)": 9.09}}, {"state": "the path's start", "is": "a minimum", "energy_eV": -1.06, "lengths_Å": {"F145–C141": 1.46, "Al134–F145": 1.89, "O118–C141": 3.36}, "stiff_vibrations_per_cm": [1462, 1475, 1477, 3065, 3184, 3205], "bonded_neighbours_Å": {"O118": "Al139 1.69, Al107 1.81, Al104 1.90", "Al134": "O113 1.70, O121 1.71, O132 1.71, F145 1.89", "C141": "H144 1.08, H142 1.08, H143 1.09, F145 1.46", "F145": "C141 1.46, Al134 1.89"}, "bader_charges_e": {"O118": -1.71, "Al134": 2.58, "C141": 0.44, "F145": -0.72, "sum over the atoms from the gas": -0.01}, "gap_eV": {"r²SCAN+rVV10": 5.34, "HSE06-D3(BJ)": 6.13}, "dipole_e_Å": 0.4}, {"state": "the saddle", "is": "a saddle", "energy_eV": 0.12, "lengths_Å": {"F145–C141": 2.16, "Al134–F145": 1.71, "O118–C141": 3.4}, "imaginary_wavenumber_per_cm": 418, "stiff_vibrations_per_cm": [1412, 1432, 3084, 3263, 3305], "bonded_neighbours_Å": {"O118": "Al139 1.69, Al107 1.81, Al104 1.88", "Al134": "F145 1.71, O113 1.72, O121 1.72, O132 1.77", "C141": "H142 1.08, H144 1.08, H143 1.08", "F145": "Al134 1.71"}, "bader_charges_e": {"O118": -1.72, "Al134": 2.59, "C141": 0.11, "F145": -0.81, "sum over the atoms from the gas": -0.2}, "gap_eV": {"r²SCAN+rVV10": 2.22, "HSE06-D3(BJ)": 3.37}, "dipole_e_Å": -0.02, "other_bonds_since_the_reactants": "O82–Al138, O89–Al138 and O97–Al138 formed"}, {"state": "the path's end", "is": "a minimum", "energy_eV": -1.93, "lengths_Å": {"F145–C141": 2.73, "Al134–F145": 1.66, "O118–C141": 3.12}, "stiff_vibrations_per_cm": [1461, 1484, 1496, 3072, 3151, 3243], "bonded_neighbours_Å": {"O118": "Al139 1.69, Al107 1.81, Al104 1.87", "Al134": "F145 1.66, O113 1.72, O121 1.72, O132 1.89", "C141": "H143 1.08, H142 1.09, H144 1.09, O132 1.48", "F145": "Al134 1.66"}, "bader_charges_e": {"O118": -1.71, "Al134": 2.59, "C141": 0.45, "F145": -0.89, "sum over the atoms from the gas": -0.32}, "gap_eV": {"r²SCAN+rVV10": 5.12, "HSE06-D3(BJ)": 6.01}, "dipole_e_Å": -0.44, "other_bonds_since_the_reactants": "O82–Al138, O89–Al138, O97–Al138 and O132–C141 formed, and Al104–O132 parted"}]}, "structures": {"about": "Positions in Å of the reacting groups and the atoms that hold them, with the vacuum along +z. The minima and saddles are r²SCAN+rVV10's. The slab is periodic in its plane, so two bonded atoms may be printed a cell apart.", "the path's start": "Al104 -1.77 2.08 11.47; Al107 -0.88 4.65 11.76; O113 2.46 2.01 12.61; O118 -2.01 3.56 12.64; O121 0.63 4.22 12.61; O132 -0.38 1.55 12.59; Al134 0.91 2.59 13.02; Al139 -3.59 4.16 12.64; C141 -0.64 2.23 15.41; H142 -0.64 2.65 16.41; H143 -1.34 2.68 14.72; H144 -0.71 1.14 15.40; F145 0.70 2.53 14.90", "the saddle": "Al104 -1.79 2.10 11.47; Al107 -0.87 4.64 11.77; O113 2.45 2.01 12.59; O118 -2.02 3.55 12.64; O121 0.64 4.21 12.59; O132 -0.36 1.56 12.63; Al134 0.95 2.62 13.18; Al139 -3.59 4.16 12.73; C141 -1.01 1.12 14.80; H142 -0.79 1.49 15.79; H143 -1.88 1.49 14.26; H144 -0.63 0.15 14.51; F145 0.71 2.42 14.86", "the path's end": "Al104 -1.86 2.12 11.41; Al107 -0.86 4.63 11.76; O113 2.47 2.01 12.57; O118 -2.01 3.53 12.62; O121 0.65 4.19 12.56; O132 -0.29 1.51 12.94; Al134 1.11 2.73 13.34; Al139 -3.58 4.15 12.79; C141 -0.79 1.20 14.29; H142 -1.17 2.11 14.73; H143 -1.57 0.45 14.24; H144 0.05 0.82 14.88; F145 1.25 2.88 14.98"}, "run_times": ["search for the step's paths with the learned potential PET-MAD and D3(BJ) (145 atoms): 1,595 s on 16 vCPUs (AMD EPYC).", "starts for a second search with the learned potential PET-MAD and D3(BJ) (145 atoms): 357 s on 8 vCPUs (AMD EPYC).", "searches for saddles and their ends with a learned potential, and not DFT (145 atoms): 22 s on one shared H100.", "single points on a second search's paths with the learned potential PET-MAD and D3(BJ) (145 atoms): 96 s on 4 vCPUs (AMD EPYC).", "r²SCAN+rVV10 relaxation, with the learned potential PET-MAD choosing the steps, 6 runs (140 to 145 atoms): 38 to 113 s each on 16 vCPUs (AMD EPYC, AMD EPYC 9755, Intel Xeon).", "r²SCAN+rVV10 single point, with a search for lower electronic states, 9 runs (140 to 145 atoms): 44 to 139 s each on 16 vCPUs (AMD EPYC, AMD EPYC 9755, Intel Xeon).", "r²SCAN+rVV10 relaxation of a molecule in the DFT code, with the learned potential PET-MAD choosing the steps (5 atoms): 12 s on 8 vCPUs (AMD EPYC).", "r²SCAN+rVV10 single point of a molecule in the DFT code, with a search for lower electronic states (5 atoms): 22 s on 8 vCPUs (AMD EPYC).", "r²SCAN+rVV10 search for saddles and their ends in the DFT code, with the learned potential PET-MAD choosing the steps (145 atoms): 1,030 s on 16 vCPUs (AMD EPYC).", "rev-vdW-DF2 single point, with a search for lower electronic states, 2 runs (140 to 145 atoms): 53 to 55 s each on 16 vCPUs (AMD EPYC, Intel Xeon 6975P-C).", "RPBE single point, with a search for lower electronic states, 2 runs (140 to 145 atoms): 20 to 46 s each on 16 vCPUs (AMD EPYC, AMD EPYC 9755).", "HSE06-D3(BJ) single point, with a search for lower electronic states, 2 runs (140 to 145 atoms): 12 to 17 s each on one H100.", "ωB97M-V single point, with a search for lower electronic states, 2 runs (140 to 145 atoms): 19 to 23 s each on one H100.", "rev-vdW-DF2 single point of a molecule in the DFT code, with a search for lower electronic states (5 atoms): 15 s on 8 vCPUs (AMD EPYC).", "RPBE single point of a molecule in the DFT code, with a search for lower electronic states (5 atoms): 9 s on 8 vCPUs (AMD EPYC).", "HSE06-D3(BJ) single point of a molecule in the DFT code, with a search for lower electronic states (5 atoms): 16 s on 8 vCPUs (AMD EPYC).", "ωB97M-V single point of a molecule in the DFT code, with a search for lower electronic states (5 atoms): 39 s on 8 vCPUs (AMD EPYC).", "rev-vdW-DF2 single points on 3 structures in the DFT code, with a search for lower electronic states (145 atoms): 155 s on 16 vCPUs (Intel Xeon).", "RPBE single points on 3 structures in the DFT code, with a search for lower electronic states (145 atoms): 118 s on 16 vCPUs (Intel Xeon).", "HSE06-D3(BJ) single points on 3 structures in the DFT code, with a search for lower electronic states (145 atoms): 37 s on one H200.", "ωB97M-V single points on 3 structures in the DFT code, with a search for lower electronic states (145 atoms): 67 s on one H200.", "r²SCAN+rVV10 force constants by finite differences in the DFT code, 4 runs (140 to 145 atoms): 512 to 1,464 s each on 16 vCPUs (AMD EPYC, Intel Xeon).", "r²SCAN+rVV10 force constants by finite differences in the DFT code (5 atoms): 70 s on 8 vCPUs (AMD EPYC)."]}